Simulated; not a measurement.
{"formula": "ZrIrZn2", "space_group": "Pmmn", "property": "electric field gradients and quadrupole couplings", "method": {"name": "r²SCAN", "program": "dft", "known_error": "These runs use's own PAW data, which differ from the ground state's."}, "notes": ["The gradients are for atoms at rest. Vzz is the tensor's principal value of largest size. A coupling is the size of eQVzz/h, for the isotope's tabulated quadrupole moment Q (Stone, IAEA, INDC(NDS)-0833, 2021).", "Spin–orbit coupling is left out, which can move the gradients at and beside Ir. In our tests it moved some heavy elements' by next to nothing, and Bi's in Bi₂Se₃ by over half."], "caution": "Some of these results are doubtful; see the notes after them.", "values": {"sites": {"Zr": {"Vzz_1e21_V_per_m2": 8.7, "asymmetry": 0.51, "isotope": "91Zr", "quadrupole_coupling_size_MHz": 37.0, "highest_NQR_line_MHz": 10.6}, "Ir": {"Vzz_1e21_V_per_m2": -8.35, "asymmetry": 0.4, "Vzz_axis": "along b (towards a neighbouring Zr)", "isotope": "191Ir", "quadrupole_coupling_size_MHz": 165, "highest_NQR_line_MHz": 84.6}, "Zn": {"Vzz_1e21_V_per_m2": -3.88, "asymmetry": 0.81, "isotope": "67Zn", "quadrupole_coupling_size_MHz": 11.5, "highest_NQR_line_MHz": 3.13}}}, "structure": {"origin_choice": 2, "cell": {"a": 4.503, "b": 5.747, "c": 4.859}, "sites": [["Zr", "2a", 0.25, 0.25, 0.1275], ["Ir", "2b", 0.25, 0.75, 0.1892], ["Zn", "4e", 0.25, 0.5089, 0.6497]], "relaxed_in": "r²SCAN", "starting_structure": "a calculated one from the Alexandria database"}, "ground_state": {"method": "r²SCAN", "program": "dft", "energy_above_hull_meV_per_atom": 66, "magnetic_order": "none"}, "notes_on_the_results": {"notes": ["By Löwdin's projections in the DFT code, Ir's d orbitals hold 8.23 electrons, and dxy + dx²−y² − (dxz + dyz)/2 − dz² is 0.00, with z along the axis of Vzz. These counts move charge from anions to cations, so they compare only between sites with like neighbours, and to about 0.03 electron. A positive imbalance makes Vzz more positive, but uneven p orbitals, which aren't counted, often outweigh it.", "The gradient at Ir is less sure than the known error says.", "At Zr and Zn, a coarser mesh of k-points may change the gradient by up to a quarter, or by 0.04 × 10²¹ V/m² where it is small.", "Where the asymmetry is near 1, Vzz's sign and axis say little.", "The remaining notes are on the crystal's structure and ground state.", "Started from a learned potential's guess instead, DFT relaxes the crystal into another form, with space group Pmmn and 16.42 Å³ per atom, which is 14 meV per atom lower, and which the energy above the hull doesn't count."]}, "run_times": {"this_property": ["r²SCAN single point with electric field gradients (8 atoms, 3,120 k-points): 69 s on 4 vCPUs (Intel Xeon).", "r²SCAN single point with electric field gradients on a coarser k-mesh as a check (8 atoms, 1,440 k-points): 77 s on 4 vCPUs (Intel Xeon).", "r²SCAN single point (8 atoms, 672 k-points): 37 s on 4 vCPUs (Intel Xeon).", "Together these used 12 vCPU-minutes."]}}